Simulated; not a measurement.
{"formula": "BaFeF5", "space_group": "P2_1/c", "property": "band gap", "method": {"name": "HSE06, without phonons or spin–orbit coupling", "program": "dft", "known_error": "In our tests on 44 magnetic insulators of 3d metals, HSE06 missed the measured gap, mostly an edge of absorption, by 0.7 eV on average, and was usually too wide."}, "notes": ["Excitations within a partly filled d shell can absorb light far below this gap.", "The remaining notes are on the crystal's structure and ground state.", "r²SCAN+U can choose the wrong magnetic order, or give one to a crystal that really has none."], "values": {"band_gap_eV": 5.12, "gap_type": "direct", "valence_top_at": "Γ", "conduction_bottom_at": "Γ", "least_direct_gap_eV": 5.12, "sizes_of_the_largest_moments_within_atomic_spheres_μB": {"Fe": 4.09, "F": 0.11}}, "structure": {"cell": {"a": 9.549, "b": 7.926, "c": 14.385, "beta": 128.03}, "sites": [["Ba", "4e", 0.1668, 0.2133, 0.3547], ["Ba", "4e", 0.2747, 0.7158, 0.5448], ["Fe", "4e", 0.2877, 0.2074, 0.6595], ["Fe", "4e", 0.3099, 0.6914, 0.3156], ["F", "4e", 0.0674, 0.2142, 0.6339], ["F", "4e", 0.1221, 0.7239, 0.1507], ["F", "4e", 0.155, 0.5558, 0.333], ["F", "4e", 0.2144, 0.6202, 0.8467], ["F", "4e", 0.2296, 0.0464, 0.5418], ["F", "4e", 0.2288, 0.1156, 0.0508], ["F", "4e", 0.3768, 0.0206, 0.7807], ["F", "4e", 0.3888, 0.1553, 0.2969], ["F", "4e", 0.4623, 0.6957, 0.7877], ["F", "4e", 0.4963, 0.6845, 0.4816]], "relaxed_in": "r²SCAN+U (U = 2.5 eV on Fe)", "starting_structure": "a measured one from the Crystallography Open Database"}, "ground_state": {"method": "r²SCAN+U", "program": "dft", "energy_above_hull_meV_per_atom": 0, "band_gap_eV": 3.79, "magnetic_order": "ferrimagnetic"}, "notes_on_the_results": {"notes": ["Both edges belong to the spin of the positive moments.", "The remaining notes are on the crystal's structure and ground state.", "Its opposed Fe moments are equal, as in an antiferromagnet, and it counts as ferrimagnetic only because no symmetry relates their sites."]}, "run_times": {"this_property": ["HSE06 single point with band energies (56 atoms, 8 k-points, bands at 4 k-points, spin-polarised): 2.0 min on 32 vCPUs (AMD EPYC)."]}}